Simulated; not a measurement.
{"series": "Zn0.67Mg0.33O with n Be on cation sites, in a cell of 48 formula units, stress-free", "what_changes": "the number n", "about": "These values are gathered from the members' own records, and the series may have further members that aren't given here. A pair of members is compared in the methods that have both. The methods disagree on it if two put it in opposite orders, each by more than any stated margin, and it's otherwise too close to tell if one is within that margin. Signs are counted likewise. A percentage is null where the mean size is within the margin. Agreement between methods doesn't show that they're right.", "quantities": [{"quantity": "the rock salt phase's energy over the wurtzite phase's, in meV per formula unit", "methods_and_checks": ["DFT, from structures that the learned potential PET-MAD proposed. Each semilocal functional has its own relaxations, and any other method is a single point on those of r²SCAN+rVV10. Rock salt's cations are always quasi-random. The nearest checks against measurements follow, for r²SCAN+rVV10. The dopant's share past which rock salt is lower than wurtzite, against where it first appears in films: 33% off on 4 values (mark 25%). This missed our marks. It's 49% against 35 to 40% in AlScN, 37% against 58% in ZnMgO, and 19% against 30% in AlCrN."], "members": [{"member": "n = 0 (Zn32Mg16O48)", "r²SCAN+rVV10": 15.5, "r²SCAN": 65.0, "PBEsol": 72.9, "LDA": 50.8, "HSE06": 116.6}, {"member": "n = 2 (Zn30Mg16Be2O48)", "r²SCAN+rVV10": 53.0, "r²SCAN": 97.4, "PBEsol": 103.4, "LDA": 84.8, "HSE06": 143.3}, {"member": "n = 4 (Zn28Mg16Be4O48)", "r²SCAN+rVV10": 73.1, "r²SCAN": 113.3, "PBEsol": 119.7, "LDA": 103.8, "HSE06": 153.8}, {"member": "n = 8 (Zn24Mg16Be8O48)", "r²SCAN+rVV10": 113.9, "r²SCAN": 144.8, "PBEsol": 149.2, "LDA": 139.7, "HSE06": 175.0}], "agreement": {"margin": 2.0, "all methods": {"on_each_member's_sign": {"agree": 4, "disagree": 0}, "on_each_pair's_order": {"agree": 6, "disagree": 0}}, "r²SCAN against r²SCAN+rVV10": {"on_each_member's_sign": {"agree": 4, "disagree": 0}, "on_each_pair's_order": {"agree": 6, "disagree": 0}, "mean_difference": 41.2, "mean_absolute_difference_as_percent_of_the_mean_size": 64.6, "mean_absolute_difference_in_changes_between_members_as_percent_of_their_mean_size": 19.0}, "PBEsol against r²SCAN+rVV10": {"on_each_member's_sign": {"agree": 4, "disagree": 0}, "on_each_pair's_order": {"agree": 6, "disagree": 0}, "mean_difference": 47.4, "mean_absolute_difference_as_percent_of_the_mean_size": 74.2, "mean_absolute_difference_in_changes_between_members_as_percent_of_their_mean_size": 22.2}, "LDA against r²SCAN+rVV10": {"on_each_member's_sign": {"agree": 4, "disagree": 0}, "on_each_pair's_order": {"agree": 6, "disagree": 0}, "mean_difference": 30.9, "mean_absolute_difference_as_percent_of_the_mean_size": 48.4, "mean_absolute_difference_in_changes_between_members_as_percent_of_their_mean_size": 9.4}, "HSE06 against r²SCAN+rVV10": {"on_each_member's_sign": {"agree": 4, "disagree": 0}, "on_each_pair's_order": {"agree": 6, "disagree": 0}, "mean_difference": 83.3, "mean_absolute_difference_as_percent_of_the_mean_size": 130.4, "mean_absolute_difference_in_changes_between_members_as_percent_of_their_mean_size": 41.1}}}, {"quantity": "the wurtzite phase's gap, in eV", "methods_and_checks": ["DFT, from structures that the learned potential PET-MAD proposed. Each semilocal functional has its own relaxations, and any other method is a single point on those of r²SCAN+rVV10. The gap counts a defect's level. The nearest checks against measurements follow. The HSE06 gap, against AlScN, AlBN, AlYN and ZnMgO films: 12% off on 13 values (mark 10%); the changes are 39% off; 7 of 8 go the right way. This missed our marks."], "members": [{"member": "n = 0 (Zn32Mg16O48)", "r²SCAN+rVV10": 2.03, "r²SCAN": 2.07, "PBEsol": 1.48, "LDA": 1.59, "HSE06": 3.34}, {"member": "n = 2 (Zn30Mg16Be2O48)", "r²SCAN+rVV10": 2.13, "r²SCAN": 2.17, "PBEsol": 1.58, "LDA": 1.7, "HSE06": 3.44}, {"member": "n = 4 (Zn28Mg16Be4O48)", "r²SCAN+rVV10": 2.22, "r²SCAN": 2.26, "PBEsol": 1.67, "LDA": 1.79, "HSE06": 3.53}, {"member": "n = 8 (Zn24Mg16Be8O48)", "r²SCAN+rVV10": 2.57, "r²SCAN": 2.6, "PBEsol": 1.99, "LDA": 2.12, "HSE06": 3.85}], "agreement": {"margin": 0.03, "all methods": {"on_each_member's_sign": {"agree": 4, "disagree": 0}, "on_each_pair's_order": {"agree": 6, "disagree": 0}}, "r²SCAN against r²SCAN+rVV10": {"on_each_member's_sign": {"agree": 4, "disagree": 0}, "on_each_pair's_order": {"agree": 6, "disagree": 0}, "mean_difference": 0.0375, "mean_absolute_difference_as_percent_of_the_mean_size": 1.7, "mean_absolute_difference_in_changes_between_members_as_percent_of_their_mean_size": 1.8}, "PBEsol against r²SCAN+rVV10": {"on_each_member's_sign": {"agree": 4, "disagree": 0}, "on_each_pair's_order": {"agree": 6, "disagree": 0}, "mean_difference": -0.557, "mean_absolute_difference_as_percent_of_the_mean_size": 24.9, "mean_absolute_difference_in_changes_between_members_as_percent_of_their_mean_size": 5.3}, "LDA against r²SCAN+rVV10": {"on_each_member's_sign": {"agree": 4, "disagree": 0}, "on_each_pair's_order": {"agree": 6, "disagree": 0}, "mean_difference": -0.437, "mean_absolute_difference_as_percent_of_the_mean_size": 19.6, "mean_absolute_difference_in_changes_between_members_as_percent_of_their_mean_size": 4.1}, "HSE06 against r²SCAN+rVV10": {"on_each_member's_sign": {"agree": 4, "disagree": 0}, "on_each_pair's_order": {"agree": 6, "disagree": 0}, "mean_difference": 1.3, "mean_absolute_difference_as_percent_of_the_mean_size": 58.2, "mean_absolute_difference_in_changes_between_members_as_percent_of_their_mean_size": 5.3}}}, {"quantity": "the barrier to uniform reversal by the layered hexagonal structure, in meV per formula unit", "methods_and_checks": ["DFT, from structures that the learned potential PET-MAD proposed. Each semilocal functional has its own relaxations, and any other method is a single point on those of r²SCAN+rVV10. A barrier is its top over the starting state, so it leaves out the larger climb from any lower structure on the way. Barriers have no measured values. The nearest checks against measurements follow, for r²SCAN+rVV10. The steepest slope of a uniform reversal's energy against its polarisation, in stress-free cells, against alloy films' coercive fields: 4.0 times as large on 9 values (mark 50%). This missed our marks. In clamped AlScN it's 6 times. Films switch by nuclei and moving walls. That slope's relative changes, against those of coercive fields: the changes are 39% off; 12 of 14 go the right way. This met our marks."], "members": [{"member": "n = 0 (Zn32Mg16O48)", "r²SCAN+rVV10": 51.2, "r²SCAN": 59.8, "PBEsol": 59.3, "LDA": 56.4, "HSE06": 70.0}, {"member": "n = 2 (Zn30Mg16Be2O48)", "r²SCAN+rVV10": 60.9, "r²SCAN": 69.6, "PBEsol": 69.8, "LDA": 67.2, "HSE06": 79.6}, {"member": "n = 4 (Zn28Mg16Be4O48)", "r²SCAN+rVV10": 73.6, "r²SCAN": 82.1, "PBEsol": 82.0, "LDA": 80.1, "HSE06": 92.4}, {"member": "n = 8 (Zn24Mg16Be8O48)", "r²SCAN+rVV10": 98.6, "r²SCAN": 104.3, "PBEsol": 104.4, "LDA": 105.6, "HSE06": 111.7}], "agreement": {"margin": 2.0, "all methods": {"on_each_member's_sign": {"agree": 4, "disagree": 0}, "on_each_pair's_order": {"agree": 6, "disagree": 0}}, "r²SCAN against r²SCAN+rVV10": {"on_each_member's_sign": {"agree": 4, "disagree": 0}, "on_each_pair's_order": {"agree": 6, "disagree": 0}, "mean_difference": 7.87, "mean_absolute_difference_as_percent_of_the_mean_size": 11.1, "mean_absolute_difference_in_changes_between_members_as_percent_of_their_mean_size": 5.9}, "PBEsol against r²SCAN+rVV10": {"on_each_member's_sign": {"agree": 4, "disagree": 0}, "on_each_pair's_order": {"agree": 6, "disagree": 0}, "mean_difference": 7.8, "mean_absolute_difference_as_percent_of_the_mean_size": 11.0, "mean_absolute_difference_in_changes_between_members_as_percent_of_their_mean_size": 6.2}, "LDA against r²SCAN+rVV10": {"on_each_member's_sign": {"agree": 4, "disagree": 0}, "on_each_pair's_order": {"agree": 6, "disagree": 0}, "mean_difference": 6.25, "mean_absolute_difference_as_percent_of_the_mean_size": 8.8, "mean_absolute_difference_in_changes_between_members_as_percent_of_their_mean_size": 3.6}, "HSE06 against r²SCAN+rVV10": {"on_each_member's_sign": {"agree": 4, "disagree": 0}, "on_each_pair's_order": {"agree": 6, "disagree": 0}, "mean_difference": 17.4, "mean_absolute_difference_as_percent_of_the_mean_size": 24.4, "mean_absolute_difference_in_changes_between_members_as_percent_of_their_mean_size": 11.1}}}, {"quantity": "the barrier on the lowest free path found, in meV per formula unit", "methods_and_checks": ["DFT, from structures that the learned potential PET-MAD proposed. Each semilocal functional has its own relaxations, and any other method is a single point on those of r²SCAN+rVV10. A barrier is its top over the starting state, so it leaves out the larger climb from any lower structure on the way. On a free path the rows of atoms needn't reverse in step, so its barrier depends on the cell's size. The main method is r²SCAN+rVV10. The other methods have only the saddle that is highest in the main one. Barriers have no measured values. The nearest checks against measurements follow, for r²SCAN+rVV10. The steepest slope of a uniform reversal's energy against its polarisation, in stress-free cells, against alloy films' coercive fields: 4.0 times as large on 9 values (mark 50%). This missed our marks. In clamped AlScN it's 6 times. Films switch by nuclei and moving walls. That slope's relative changes, against those of coercive fields: the changes are 39% off; 12 of 14 go the right way. This met our marks."], "members": [{"member": "n = 0 (Zn32Mg16O48)", "note": "Its rows are in step at its top.", "r²SCAN+rVV10": 51.1, "r²SCAN": 59.8, "PBEsol": 59.3, "LDA": 56.3, "HSE06": 70.0}, {"member": "n = 2 (Zn30Mg16Be2O48)", "r²SCAN+rVV10": 55.6, "r²SCAN": 51.7, "PBEsol": 50.2, "LDA": 56.1, "HSE06": 47.1}, {"member": "n = 4 (Zn28Mg16Be4O48)", "r²SCAN+rVV10": 51.7, "r²SCAN": 48.2, "PBEsol": 46.8, "LDA": 52.4, "HSE06": 44.1}, {"member": "n = 8 (Zn24Mg16Be8O48)", "r²SCAN+rVV10": 45.7, "r²SCAN": 42.1, "PBEsol": 41.8, "LDA": 47.3, "HSE06": 37.3}], "agreement": {"margin": 2.0, "all methods": {"on_each_member's_sign": {"agree": 4, "disagree": 0}, "on_each_pair's_order": {"agree": 4, "disagree": 1, "too_close_to_tell": 1}}, "r²SCAN against r²SCAN+rVV10": {"on_each_member's_sign": {"agree": 4, "disagree": 0}, "on_each_pair's_order": {"agree": 4, "disagree": 1, "too_close_to_tell": 1}, "mean_difference": -0.575, "mean_absolute_difference_as_percent_of_the_mean_size": 9.7, "mean_absolute_difference_in_changes_between_members_as_percent_of_their_mean_size": 125.1}, "PBEsol against r²SCAN+rVV10": {"on_each_member's_sign": {"agree": 4, "disagree": 0}, "on_each_pair's_order": {"agree": 4, "disagree": 1, "too_close_to_tell": 1}, "mean_difference": -1.5, "mean_absolute_difference_as_percent_of_the_mean_size": 11.0, "mean_absolute_difference_in_changes_between_members_as_percent_of_their_mean_size": 138.0}, "LDA against r²SCAN+rVV10": {"on_each_member's_sign": {"agree": 4, "disagree": 0}, "on_each_pair's_order": {"agree": 4, "disagree": 0, "too_close_to_tell": 2}, "mean_difference": 2.0, "mean_absolute_difference_as_percent_of_the_mean_size": 3.9, "mean_absolute_difference_in_changes_between_members_as_percent_of_their_mean_size": 49.5}, "HSE06 against r²SCAN+rVV10": {"on_each_member's_sign": {"agree": 4, "disagree": 0}, "on_each_pair's_order": {"agree": 4, "disagree": 1, "too_close_to_tell": 1}, "mean_difference": -1.4, "mean_absolute_difference_as_percent_of_the_mean_size": 21.3, "mean_absolute_difference_in_changes_between_members_as_percent_of_their_mean_size": 273.9}}}, {"quantity": "the polarisation that reverses by the layered hexagonal structure, in μC/cm²", "methods_and_checks": ["DFT, from structures that the learned potential PET-MAD proposed. Each semilocal functional has its own relaxations, and any other method is a single point on those of r²SCAN+rVV10. The nearest checks against measurements follow, for r²SCAN+rVV10. The polarisation, against the remanent one of AlScN, AlBN, AlYN, AlGdN, GaScN and ZnMgO films: 7% off on 15 values (mark 10%); the changes are 37% off; 6 of 6 go the right way. This met our marks."], "members": [{"member": "n = 0 (Zn32Mg16O48)", "r²SCAN+rVV10": 82.5, "r²SCAN": 82.2, "PBEsol": 82.6, "LDA": 84.9}, {"member": "n = 2 (Zn30Mg16Be2O48)", "r²SCAN+rVV10": 83.5, "r²SCAN": 83.3, "PBEsol": 83.7, "LDA": 86.0}, {"member": "n = 4 (Zn28Mg16Be4O48)", "r²SCAN+rVV10": 84.4, "r²SCAN": 84.1, "PBEsol": 84.5, "LDA": 86.8}, {"member": "n = 8 (Zn24Mg16Be8O48)", "r²SCAN+rVV10": 86.4, "r²SCAN": 86.2, "PBEsol": 86.5, "LDA": 88.8}], "agreement": {"margin": 0.3, "all methods": {"on_each_member's_sign": {"agree": 4, "disagree": 0}, "on_each_pair's_order": {"agree": 6, "disagree": 0}}, "r²SCAN against r²SCAN+rVV10": {"on_each_member's_sign": {"agree": 4, "disagree": 0}, "on_each_pair's_order": {"agree": 6, "disagree": 0}, "mean_difference": -0.25, "mean_absolute_difference_as_percent_of_the_mean_size": 0.3, "mean_absolute_difference_in_changes_between_members_as_percent_of_their_mean_size": 3.2}, "PBEsol against r²SCAN+rVV10": {"on_each_member's_sign": {"agree": 4, "disagree": 0}, "on_each_pair's_order": {"agree": 6, "disagree": 0}, "mean_difference": 0.125, "mean_absolute_difference_as_percent_of_the_mean_size": 0.1, "mean_absolute_difference_in_changes_between_members_as_percent_of_their_mean_size": 2.4}, "LDA against r²SCAN+rVV10": {"on_each_member's_sign": {"agree": 4, "disagree": 0}, "on_each_pair's_order": {"agree": 6, "disagree": 0}, "mean_difference": 2.42, "mean_absolute_difference_as_percent_of_the_mean_size": 2.9, "mean_absolute_difference_in_changes_between_members_as_percent_of_their_mean_size": 2.4}}}]}